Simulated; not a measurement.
{"series": "Defects on Ga's site in β-Ga2O3, at a charge of −3, as scatterers of heat", "what_changes": "the guest", "about": "These values are gathered from the members' own records, and the series may have further members that aren't given here. A pair of members is compared in the methods that have both. The methods disagree on it if two put it in opposite orders, each by more than any stated margin, and it's otherwise too close to tell if one is within that margin. Signs are counted likewise. A percentage is null where the mean size is within the margin. Agreement between methods doesn't show that they're right.", "quantities": [{"quantity": "the thermal resistivity that 1e20 defects per cm³ add at 300 K, in m K/kW", "methods_and_checks": ["Each value is from VASP's force constants in that method, our T-matrix for one defect, and phono3py's Boltzmann equation, with our own sum over the three lowest branches. HSE06 and PBEsol take part of their force constants from r²SCAN, so the three aren't independent. Scattering by free carriers is left out, and for dopants that give them the measured added resistivity is typically four times r²SCAN's. For other impurities r²SCAN's is typically off by a factor of 1.6, either way. Both missed our pass mark of 1.5. Defects nearly always lower the conductivity, so the tally of signs says little here."], "members": [{"member": "a vacancy, at 4i (0.0907, 0, 0.295)", "r²SCAN": 19.3, "HSE06": 20.9, "PBEsol": 20.9}, {"member": "a vacancy, at 4i (0.3412, 0, 0.1853)", "r²SCAN": 18.4, "HSE06": 18.1, "PBEsol": 19.5}], "agreement": {"all methods": {"on_each_member's_sign": {"agree": 2, "disagree": 0}, "on_each_pair's_order": {"agree": 1, "disagree": 0}}, "HSE06 against r²SCAN": {"on_each_member's_sign": {"agree": 2, "disagree": 0}, "on_each_pair's_order": {"agree": 1, "disagree": 0}, "mean_difference": 0.65, "mean_absolute_difference_as_percent_of_the_mean_size": 5.0, "mean_absolute_difference_in_changes_between_members_as_percent_of_their_mean_size": 211.1}, "PBEsol against r²SCAN": {"on_each_member's_sign": {"agree": 2, "disagree": 0}, "on_each_pair's_order": {"agree": 1, "disagree": 0}, "mean_difference": 1.35, "mean_absolute_difference_as_percent_of_the_mean_size": 7.2, "mean_absolute_difference_in_changes_between_members_as_percent_of_their_mean_size": 55.6}}}, {"quantity": "the fall in the conductivity, as a mean over directions, at 300 K with 1e20 defects per cm³, in per cent", "methods_and_checks": ["Each value is from VASP's force constants in that method, our T-matrix for one defect, and phono3py's Boltzmann equation, with our own sum over the three lowest branches. HSE06 and PBEsol take part of their force constants from r²SCAN, so the three aren't independent. Scattering by free carriers is left out, and for dopants that give them the measured added resistivity is typically four times r²SCAN's. For other impurities r²SCAN's is typically off by a factor of 1.6, either way. Both missed our pass mark of 1.5. Defects nearly always lower the conductivity, so the tally of signs says little here."], "members": [{"member": "a vacancy, at 4i (0.0907, 0, 0.295)", "r²SCAN": 26.9, "HSE06": 25.6, "PBEsol": 26.4}, {"member": "a vacancy, at 4i (0.3412, 0, 0.1853)", "r²SCAN": 26.0, "HSE06": 22.9, "PBEsol": 25.1}], "agreement": {"margin": 1.0, "all methods": {"on_each_member's_sign": {"agree": 2, "disagree": 0}, "on_each_pair's_order": {"agree": 0, "disagree": 0, "too_close_to_tell": 1}}, "HSE06 against r²SCAN": {"on_each_member's_sign": {"agree": 2, "disagree": 0}, "on_each_pair's_order": {"agree": 0, "disagree": 0, "too_close_to_tell": 1}, "mean_difference": -2.2, "mean_absolute_difference_as_percent_of_the_mean_size": 8.3, "mean_absolute_difference_in_changes_between_members_as_percent_of_their_mean_size": null}, "PBEsol against r²SCAN": {"on_each_member's_sign": {"agree": 2, "disagree": 0}, "on_each_pair's_order": {"agree": 0, "disagree": 0, "too_close_to_tell": 1}, "mean_difference": -0.7, "mean_absolute_difference_as_percent_of_the_mean_size": 2.6, "mean_absolute_difference_in_changes_between_members_as_percent_of_their_mean_size": null}}}]}